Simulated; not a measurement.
{"formula": "RbPuSnSe3", "space_group": "P2_1/m", "property": "band gap", "method": {"name": "HSE06, without phonons or spin–orbit coupling", "program": "dft", "known_error": "We have no test on such magnets, and in our tests on four magnetic dioxides of actinides HSE06 missed the measured gap by 0.3 eV on average."}, "notes": ["HSE06 with spin–orbit coupling isn't set up here for magnets.", "Spin–orbit coupling, which is left out, splits a partly filled f shell, and may change this gap markedly.", "The remaining notes are on the crystal's structure and ground state.", "A partly filled 5f shell has several states in r²SCAN, and a calculation can end in one that is up to 0.1 eV per atom above the lowest, with another gap and another ranking of the magnetic orders.", "r²SCAN puts the filled 5f levels of plutonium too high and the empty ones too low, so the real gap may be much wider than r²SCAN's.", "The ground state's two gaps alone don't show whether spin–orbit coupling has inverted the bands.", "r²SCAN+rVV10 can choose the wrong magnetic order, or give one to a crystal that really has none."], "caution": "The crystal's structure or ground state is in some doubt; see the notes after the results.", "values": {"band_gap_eV": 1.48, "gap_type": "direct", "valence_top_at": "Γ", "conduction_bottom_at": "Γ", "least_direct_gap_eV": 1.48, "band_gap_with_spin_orbit_eV": null}, "structure": {"cell": {"a": 8.769, "b": 4.249, "c": 11.34, "beta": 107.57}, "sites": [["Rb", "2e", 0.2243, 0.25, 0.2639], ["Pu", "2e", 0.6398, 0.25, 0.1535], ["Sn", "2e", 0.1416, 0.25, 0.5591], ["Se", "2e", 0.1135, 0.25, 0.7844], ["Se", "2e", 0.5973, 0.25, 0.8917], ["Se", "2e", 0.6489, 0.25, 0.4165]], "relaxed_in": "r²SCAN+rVV10", "starting_structure": "a calculated one from the Alexandria database"}, "ground_state": {"method": "r²SCAN+rVV10", "program": "dft", "energy_above_hull_meV_per_atom": 38, "band_gap_eV": 0.57, "band_gap_with_spin_orbit_eV": 0.47, "magnetic_order": "ferromagnetic", "kind_of_order_is_decided_in_this_method": false}, "notes_on_the_results": {"notes": ["Both edges belong to the majority spin.", "The remaining notes are on the crystal's structure and ground state.", "The ground state's moments on plutonium are the spins alone, without the orbital moments that spin–orbit coupling brings. The real moments on plutonium, and their order, may be quite different, or they may vanish.", "The magnetic order is undecided, since the lowest states are too close to rank with confidence."]}, "run_times": {"this_property": ["HSE06 single point with band energies, 2 runs (12 atoms, 18 k-points, bands at 8 k-points, spin-polarised): 21 to 22 min each on 16 vCPUs (Intel Xeon).", "PBEsol+U single point, 2 runs (12 atoms, 8 k-points, spin-polarised): 26 to 52 s each on 4 vCPUs (Intel Xeon).", "PBEsol+U search for the lowest filling of the orbitals (12 atoms, 8 k-points, spin-polarised, light settings): 5.5 min on 4 vCPUs (Intel Xeon).", "Together these used 12 vCPU-hours."]}}